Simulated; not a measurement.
{"formula": "CuNiP2O7", "space_group": "C2", "property": "electric field gradients and quadrupole couplings", "method": {"name": "r²SCAN+U (U = 3 eV on Cu and 2.4 eV on Ni)", "program": "our DFT code", "known_error": "In our tests on 74 crystals, none a known magnet or with a U, 83 quadrupole couplings lay typically 10% from the measured ones, but small ones can be far off, and in four salts with nearly degenerate d orbitals Fe's Mössbauer splittings were mostly 1.6 to 3 times too large."}, "notes": ["The gradients are for atoms at rest. Vzz is the tensor's principal value of largest size. A coupling is the size of eQVzz/h, for the isotope's tabulated quadrupole moment Q (Stone, IAEA, INDC(NDS)-0833, 2021). A site's number counts its element's sites in the structure's order.", "The gradient at Ni is less sure than the known error says. In our repeats of gradients over 0.3 × 10²¹ V/m² that passed our other checks, our DFT code's and VASP's sizes differed by over a quarter at 17 of 48 sites of Ni and 12 of 44 of Ir, against 4% of all others.", "The gradients are those of the magnetic state, whose order, uneven filling of the orbitals or slight distortion can give a site a gradient or an asymmetry that the structure's symmetry forbids. Where it makes a site's atoms differ, the largest is given. An NQR line leaves out the hyperfine field of that order, which would split it.", "The remaining notes are on the crystal's structure and ground state.", "In our tests on ten oxides and oxychlorides of divalent Cu, the gap in r²SCAN with a U missed measured ones by 0.4 eV on average, and was from 1.0 too narrow to 0.4 too wide.", "r²SCAN+U can choose the wrong magnetic order, or give one to a crystal that really has none.", "Where Cu is beyond divalent, the gap and the moments can be false: r²SCAN with a U gave both to LaCuO₃, whose films are paramagnetic metals (Wang et al., arXiv:2504.07369, 2025)."], "caution": "Some of these results are doubtful; see the notes after them.", "values": {"sites": {"Cu": {"Vzz_1e21_V_per_m2": -21.7, "asymmetry": 0.04, "Vzz_axis": "at 77° to its shortest bond (to O)", "isotope": "63Cu", "quadrupole_coupling_size_MHz": 115, "highest_NQR_line_MHz": 57.6}, "Ni": {"Vzz_1e21_V_per_m2": 7.66, "asymmetry": 0.1, "isotope": "61Ni", "quadrupole_coupling_size_MHz": 30.0, "highest_NQR_line_MHz": 15.0}, "P": {"Vzz_1e21_V_per_m2": 6.05, "asymmetry": 0.21}, "O1": {"Vzz_1e21_V_per_m2": 14.7, "asymmetry": 0.18, "isotope": "17O", "quadrupole_coupling_size_MHz": 9.11, "highest_NQR_line_MHz": 2.71}, "O2": {"Vzz_1e21_V_per_m2": 9.74, "asymmetry": 0.76, "isotope": "17O", "quadrupole_coupling_size_MHz": 6.03, "highest_NQR_line_MHz": 1.66}, "O3": {"Vzz_1e21_V_per_m2": 9.48, "asymmetry": 0.57, "isotope": "17O", "quadrupole_coupling_size_MHz": 5.87, "highest_NQR_line_MHz": 1.67}, "O4": {"Vzz_1e21_V_per_m2": 9.64, "asymmetry": 0.91, "isotope": "17O", "quadrupole_coupling_size_MHz": 5.96, "highest_NQR_line_MHz": 1.6}}}, "structure": {"cell": {"a": 6.576, "b": 8.204, "c": 4.506, "beta": 105.92}, "sites": [["Cu", "2a", 0, 0, 0], ["Ni", "2a", 0, 0.3745, 0], ["P", "4c", 0.2091, 0.6987, 0.4075], ["O", "2b", 0, 0.7406, 0.5], ["O", "4c", 0.1207, 0.1874, 0.2823], ["O", "4c", 0.1956, 0.5411, 0.2362], ["O", "4c", 0.2318, 0.8477, 0.212]], "relaxed_in": "r²SCAN+U (U = 3 eV on Cu and 2.4 eV on Ni)", "starting_structure": "a calculated one from the Open Quantum Materials Database"}, "ground_state": {"method": "r²SCAN+U", "program": "our DFT code", "energy_above_hull_meV_per_atom": 18, "magnetic_order": "antiferromagnetic"}, "notes_on_the_results": {"notes": ["By Löwdin's projections, Cu's d orbitals hold 9.21 electrons, and dxy + dx²−y² − (dxz + dyz)/2 − dz² is −0.73, with z along the axis of Vzz. These counts move charge from anions to cations, so they compare only between sites with like neighbours, and to about 0.03 electron. A positive imbalance makes Vzz more positive, but uneven p orbitals, which aren't counted, often outweigh it.", "Where the asymmetry is near 1, Vzz's sign and axis say little.", "The remaining notes are on the crystal's structure and ground state.", "The crystal lies 18 meV per atom above another structure of this formula, one built by analogy with a form of CuZnP₂O₇, in space group P-1.", "The electrons with a U may settle in several states, and this is the lowest that a search found in this cell."]}, "run_times": {"this_property": ["Our DFT code, r²SCAN+U single point with electric field gradients (22 atoms, 180 k-points, spin-polarised): 49 s on 16 vCPUs (AMD EPYC).", "Our DFT code, r²SCAN+U single point (22 atoms, 180 k-points, spin-polarised): 53 s on 16 vCPUs (AMD EPYC).", "Together these used 27 vCPU-minutes."]}}